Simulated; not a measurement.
{"series": "P on C in 4H-SiC", "what_changes": "the dopant's concentration, and with it the shape of its ordered array", "about": "These values are gathered from the members' own records, and the series may have further members that aren't given here. A pair of members is compared in the methods that have both. The methods disagree on it if two put it in opposite orders, each by more than any stated margin, and it's otherwise too close to tell if one is within that margin. Signs are counted likewise. A percentage is null where the mean size is within the margin. Agreement between methods doesn't show that they're right.", "quantities": [{"quantity": "free electrons for each dopant, with holes negative", "methods_and_checks": ["Plane-wave PAW calculations in VASP 6.6.1 (our patched build) of ordered supercells with the undoped lattice, on r²SCAN's structures (with rVV10 in a layered host), with no spin–orbit coupling. Our own script unfolds their bands onto the host's."], "members": [{"member": "0.781% of the C sites (3.8×10²⁰ cm⁻³)", "note": "It takes the site C 2a, beside 4 Si (quasi-cubic). Another site or form lies close, and the other methods might prefer it. In r²SCAN it mixes so much with the band that its mass is rough.", "r²SCAN": 1.0, "TASK": 1.0, "LAK": 1.0}, {"member": "1.56% of the C sites (7.6×10²⁰ cm⁻³)", "note": "It takes the site C 2b, beside 4 Si (hexagonal). Another site or form lies close, and the other methods might prefer it.", "HSE06": 1.0, "r²SCAN": 1.0, "TASK": 1.0, "LAK": 1.0}, {"member": "2.08% of the C sites (1.0×10²¹ cm⁻³)", "note": "It takes the site C 2b, beside 4 Si (hexagonal). Another site or form lies close, and the other methods might prefer it.", "HSE06": 1.0, "r²SCAN": 1.0, "TASK": 1.0, "LAK": 1.0}, {"member": "2.78% of the C sites (1.3×10²¹ cm⁻³)", "note": "It takes the site C 2b, beside 4 Si (hexagonal). Another site or form lies close, and the other methods might prefer it.", "HSE06": 1.0, "r²SCAN": 1.0, "TASK": 1.0, "LAK": 1.0}, {"member": "6.25% of the C sites (3.0×10²¹ cm⁻³)", "note": "It takes the site C 2b, beside 4 Si (hexagonal). Another site or form lies close, and the other methods might prefer it. In HSE06, r²SCAN, TASK and LAK its carriers are neither clearly free nor clearly bound. In HSE06, r²SCAN, TASK and LAK a band edge isn't well defined."}], "agreement": {"margin": 0.15, "all methods": {"on_each_member's_sign": {"agree": 4, "disagree": 0}, "on_each_pair's_order": {"agree": 0, "disagree": 0, "too_close_to_tell": 6}}, "TASK against r²SCAN": {"on_each_member's_sign": {"agree": 4, "disagree": 0}, "on_each_pair's_order": {"agree": 0, "disagree": 0, "too_close_to_tell": 6}, "mean_difference": 0.0, "mean_absolute_difference_as_percent_of_the_mean_size": 0.0, "mean_absolute_difference_in_changes_between_members_as_percent_of_their_mean_size": null}, "LAK against r²SCAN": {"on_each_member's_sign": {"agree": 4, "disagree": 0}, "on_each_pair's_order": {"agree": 0, "disagree": 0, "too_close_to_tell": 6}, "mean_difference": 0.0, "mean_absolute_difference_as_percent_of_the_mean_size": 0.0, "mean_absolute_difference_in_changes_between_members_as_percent_of_their_mean_size": null}, "HSE06 against r²SCAN": {"on_each_member's_sign": {"agree": 3, "disagree": 0}, "on_each_pair's_order": {"agree": 0, "disagree": 0, "too_close_to_tell": 3}, "mean_difference": 0.0, "mean_absolute_difference_as_percent_of_the_mean_size": 0.0, "mean_absolute_difference_in_changes_between_members_as_percent_of_their_mean_size": null}}}, {"quantity": "the change in the gap between the host's band edges, at the undoped lattice, in eV", "methods_and_checks": ["Plane-wave PAW calculations in VASP 6.6.1 (our patched build) of ordered supercells with the undoped lattice, on r²SCAN's structures (with rVV10 in a layered host), with no spin–orbit coupling. Our own script unfolds their bands onto the host's. None of these functionals has the carriers' dynamical screening, which narrows a real doped crystal's gap, and only the hybrid has part of their exchange. The gap's narrowing by carriers missed our check: for Si in β-Ga₂O₃ and Zn in GaAs, HSE06 gave only about 12% of that inferred from measurements, and the meta-GGAs about 5%. For 11 isovalent dopants in tetrahedral hosts and In₂O₃, HSE06's change of gap, with the lattice free, always had the measured sign, and a median error of 0.02 eV, or 18% (15 to 34% in the meta-GGAs). It missed our check on the differences between one host's dopants. The array's shape matters. For 147 dopants in two shapes of cell, scaled to one concentration, r²SCAN's change of gap differed by a median of 0.012 eV (28% of it), and for one in ten by over 0.04 eV, or more than its own size. The edges are the host's own, at Γ and at M, and each is the mean of any states that the dopant splits, at one k-point of the cell. Its own states, a split-off one or another valley may lie further into the gap."], "members": [{"member": "0.781% of the C sites (3.8×10²⁰ cm⁻³)", "note": "It takes the site C 2a, beside 4 Si (quasi-cubic). Another site or form lies close, and the other methods might prefer it. In r²SCAN it mixes so much with the band that its mass is rough.", "r²SCAN": -0.039, "TASK": -0.047, "LAK": -0.05}, {"member": "1.56% of the C sites (7.6×10²⁰ cm⁻³)", "note": "It takes the site C 2b, beside 4 Si (hexagonal). Another site or form lies close, and the other methods might prefer it.", "HSE06": -0.097, "r²SCAN": -0.078, "TASK": -0.101, "LAK": -0.101}, {"member": "2.08% of the C sites (1.0×10²¹ cm⁻³)", "note": "It takes the site C 2b, beside 4 Si (hexagonal). Another site or form lies close, and the other methods might prefer it.", "HSE06": -0.111, "r²SCAN": -0.087, "TASK": -0.114, "LAK": -0.115}, {"member": "2.78% of the C sites (1.3×10²¹ cm⁻³)", "note": "It takes the site C 2b, beside 4 Si (hexagonal). Another site or form lies close, and the other methods might prefer it.", "HSE06": -0.178, "r²SCAN": -0.135, "TASK": -0.175, "LAK": -0.177}, {"member": "6.25% of the C sites (3.0×10²¹ cm⁻³)", "note": "It takes the site C 2b, beside 4 Si (hexagonal). Another site or form lies close, and the other methods might prefer it. In HSE06, r²SCAN, TASK and LAK its carriers are neither clearly free nor clearly bound. In HSE06, r²SCAN, TASK and LAK a band edge isn't well defined."}], "agreement": {"margin": 0.01, "all methods": {"on_each_member's_sign": {"agree": 4, "disagree": 0}, "on_each_pair's_order": {"agree": 5, "disagree": 0, "too_close_to_tell": 1}}, "TASK against r²SCAN": {"on_each_member's_sign": {"agree": 4, "disagree": 0}, "on_each_pair's_order": {"agree": 5, "disagree": 0, "too_close_to_tell": 1}, "mean_difference": -0.0245, "mean_absolute_difference_as_percent_of_the_mean_size": 28.9, "mean_absolute_difference_in_changes_between_members_as_percent_of_their_mean_size": 33.7}, "LAK against r²SCAN": {"on_each_member's_sign": {"agree": 4, "disagree": 0}, "on_each_pair's_order": {"agree": 5, "disagree": 0, "too_close_to_tell": 1}, "mean_difference": -0.026, "mean_absolute_difference_as_percent_of_the_mean_size": 30.7, "mean_absolute_difference_in_changes_between_members_as_percent_of_their_mean_size": 33.0}, "HSE06 against r²SCAN": {"on_each_member's_sign": {"agree": 3, "disagree": 0}, "on_each_pair's_order": {"agree": 2, "disagree": 0, "too_close_to_tell": 1}, "mean_difference": -0.0287, "mean_absolute_difference_as_percent_of_the_mean_size": 28.7, "mean_absolute_difference_in_changes_between_members_as_percent_of_their_mean_size": 42.1}}}, {"quantity": "the change in the gap once the lattice is free, in eV", "methods_and_checks": ["Plane-wave PAW calculations in VASP 6.6.1 (our patched build) of ordered supercells with the undoped lattice, on r²SCAN's structures (with rVV10 in a layered host), with no spin–orbit coupling. Our own script unfolds their bands onto the host's. None of these functionals has the carriers' dynamical screening, which narrows a real doped crystal's gap, and only the hybrid has part of their exchange. The gap's narrowing by carriers missed our check: for Si in β-Ga₂O₃ and Zn in GaAs, HSE06 gave only about 12% of that inferred from measurements, and the meta-GGAs about 5%. For 11 isovalent dopants in tetrahedral hosts and In₂O₃, HSE06's change of gap, with the lattice free, always had the measured sign, and a median error of 0.02 eV, or 18% (15 to 34% in the meta-GGAs). It missed our check on the differences between one host's dopants. The array's shape matters. For 147 dopants in two shapes of cell, scaled to one concentration, r²SCAN's change of gap differed by a median of 0.012 eV (28% of it), and for one in ten by over 0.04 eV, or more than its own size. The edges are the host's own, at Γ and at M, and each is the mean of any states that the dopant splits, at one k-point of the cell. Its own states, a split-off one or another valley may lie further into the gap. To that is added the undoped host's change of gap, in r²SCAN, under the strain that would free the doped cell."], "members": [{"member": "0.781% of the C sites (3.8×10²⁰ cm⁻³)", "note": "It takes the site C 2a, beside 4 Si (quasi-cubic). Another site or form lies close, and the other methods might prefer it. In r²SCAN it mixes so much with the band that its mass is rough.", "r²SCAN": -0.042, "TASK": -0.05, "LAK": -0.053}, {"member": "1.56% of the C sites (7.6×10²⁰ cm⁻³)", "note": "It takes the site C 2b, beside 4 Si (hexagonal). Another site or form lies close, and the other methods might prefer it.", "HSE06": -0.103, "r²SCAN": -0.083, "TASK": -0.106, "LAK": -0.106}, {"member": "2.08% of the C sites (1.0×10²¹ cm⁻³)", "note": "It takes the site C 2b, beside 4 Si (hexagonal). Another site or form lies close, and the other methods might prefer it.", "HSE06": -0.119, "r²SCAN": -0.095, "TASK": -0.122, "LAK": -0.123}, {"member": "2.78% of the C sites (1.3×10²¹ cm⁻³)", "note": "It takes the site C 2b, beside 4 Si (hexagonal). Another site or form lies close, and the other methods might prefer it.", "HSE06": -0.188, "r²SCAN": -0.145, "TASK": -0.185, "LAK": -0.187}, {"member": "6.25% of the C sites (3.0×10²¹ cm⁻³)", "note": "It takes the site C 2b, beside 4 Si (hexagonal). Another site or form lies close, and the other methods might prefer it. In HSE06, r²SCAN, TASK and LAK its carriers are neither clearly free nor clearly bound. In HSE06, r²SCAN, TASK and LAK a band edge isn't well defined."}], "agreement": {"margin": 0.01, "all methods": {"on_each_member's_sign": {"agree": 4, "disagree": 0}, "on_each_pair's_order": {"agree": 6, "disagree": 0}}, "TASK against r²SCAN": {"on_each_member's_sign": {"agree": 4, "disagree": 0}, "on_each_pair's_order": {"agree": 6, "disagree": 0}, "mean_difference": -0.0245, "mean_absolute_difference_as_percent_of_the_mean_size": 26.8, "mean_absolute_difference_in_changes_between_members_as_percent_of_their_mean_size": 31.2}, "LAK against r²SCAN": {"on_each_member's_sign": {"agree": 4, "disagree": 0}, "on_each_pair's_order": {"agree": 6, "disagree": 0}, "mean_difference": -0.026, "mean_absolute_difference_as_percent_of_the_mean_size": 28.5, "mean_absolute_difference_in_changes_between_members_as_percent_of_their_mean_size": 30.5}, "HSE06 against r²SCAN": {"on_each_member's_sign": {"agree": 3, "disagree": 0}, "on_each_pair's_order": {"agree": 3, "disagree": 0}, "mean_difference": -0.029, "mean_absolute_difference_as_percent_of_the_mean_size": 26.9, "mean_absolute_difference_in_changes_between_members_as_percent_of_their_mean_size": 37.1}}}, {"quantity": "the Fermi level's depth into the conduction band, in eV", "methods_and_checks": ["Plane-wave PAW calculations in VASP 6.6.1 (our patched build) of ordered supercells with the undoped lattice, on r²SCAN's structures (with rVV10 in a layered host), with no spin–orbit coupling. Our own script unfolds their bands onto the host's. The rise of the absorption edge, or of the Fermi level over the valence edge, missed our check: for 10 donors in oxides and GaN, HSE06's was always above the measured one, by a median of 0.24 eV, or 82%, and the meta-GGAs' by 0.23 to 0.29 eV. It had the right order in 39 of the 41 pairs of one lab's samples that differ by over 0.05 eV. Between two shapes of cell, for 120 donors and acceptors in r²SCAN, the dopant's effect on the Fermi level differed by a median of 0.006 eV (2% of its depth), and for one in ten by over 0.04 eV (9%). Its effect on the mass differed by under 4% of the mass for nine in ten."], "members": [{"member": "0.781% of the C sites (3.8×10²⁰ cm⁻³)", "note": "It takes the site C 2a, beside 4 Si (quasi-cubic). Another site or form lies close, and the other methods might prefer it. In r²SCAN it mixes so much with the band that its mass is rough.", "r²SCAN": 0.198, "TASK": 0.232}, {"member": "1.56% of the C sites (7.6×10²⁰ cm⁻³)", "note": "It takes the site C 2b, beside 4 Si (hexagonal). Another site or form lies close, and the other methods might prefer it.", "HSE06": 0.302, "r²SCAN": 0.301, "TASK": 0.35, "LAK": 0.297}, {"member": "2.08% of the C sites (1.0×10²¹ cm⁻³)", "note": "It takes the site C 2b, beside 4 Si (hexagonal). Another site or form lies close, and the other methods might prefer it.", "HSE06": 0.311, "r²SCAN": 0.312, "TASK": 0.358, "LAK": 0.301}, {"member": "2.78% of the C sites (1.3×10²¹ cm⁻³)", "note": "It takes the site C 2b, beside 4 Si (hexagonal). Another site or form lies close, and the other methods might prefer it.", "HSE06": 0.353, "r²SCAN": 0.346, "TASK": 0.393, "LAK": 0.329}], "agreement": {"margin": 0.03, "all methods": {"on_each_member's_sign": {"agree": 4, "disagree": 0}, "on_each_pair's_order": {"agree": 4, "disagree": 0, "too_close_to_tell": 2}}, "TASK against r²SCAN": {"on_each_member's_sign": {"agree": 4, "disagree": 0}, "on_each_pair's_order": {"agree": 5, "disagree": 0, "too_close_to_tell": 1}, "mean_difference": 0.044, "mean_absolute_difference_as_percent_of_the_mean_size": 15.2, "mean_absolute_difference_in_changes_between_members_as_percent_of_their_mean_size": 10.1}, "HSE06 against r²SCAN": {"on_each_member's_sign": {"agree": 3, "disagree": 0}, "on_each_pair's_order": {"agree": 2, "disagree": 0, "too_close_to_tell": 1}, "mean_difference": 0.00233, "mean_absolute_difference_as_percent_of_the_mean_size": 0.9, "mean_absolute_difference_in_changes_between_members_as_percent_of_their_mean_size": null}, "LAK against r²SCAN": {"on_each_member's_sign": {"agree": 3, "disagree": 0}, "on_each_pair's_order": {"agree": 1, "disagree": 0, "too_close_to_tell": 2}, "mean_difference": -0.0107, "mean_absolute_difference_as_percent_of_the_mean_size": 3.3, "mean_absolute_difference_in_changes_between_members_as_percent_of_their_mean_size": null}}}, {"quantity": "the electrons' optical mass, in free electron masses", "methods_and_checks": ["Plane-wave PAW calculations in VASP 6.6.1 (our patched build) of ordered supercells with the undoped lattice, on r²SCAN's structures (with rVV10 in a layered host), with no spin–orbit coupling. Our own script unfolds their bands onto the host's. The masses missed our check against measured plasma energies: for 10 pairs of host and dopant, HSE06's median error was 32%, and the meta-GGAs' 19 to 34%. In HSE06, Mo in In₂O₃ got no mass, and counts as a miss. P in Ge was within 1%, Sn in In₂O₃ about 10% too light, C in GaAs 45% too heavy, and Nb in SrTiO₃ 65% too light. Two labs' masses for Al in ZnO themselves differ by a factor of 1.8. Between two shapes of cell, for 120 donors and acceptors in r²SCAN, the dopant's effect on the Fermi level differed by a median of 0.006 eV (2% of its depth), and for one in ten by over 0.04 eV (9%). Its effect on the mass differed by under 4% of the mass for nine in ten."], "members": [{"member": "0.781% of the C sites (3.8×10²⁰ cm⁻³)", "note": "It takes the site C 2a, beside 4 Si (quasi-cubic). Another site or form lies close, and the other methods might prefer it. In r²SCAN it mixes so much with the band that its mass is rough.", "r²SCAN": 0.408, "TASK": 0.394}, {"member": "1.56% of the C sites (7.6×10²⁰ cm⁻³)", "note": "It takes the site C 2b, beside 4 Si (hexagonal). Another site or form lies close, and the other methods might prefer it.", "HSE06": 0.409, "r²SCAN": 0.42, "TASK": 0.4, "LAK": 0.433}, {"member": "2.08% of the C sites (1.0×10²¹ cm⁻³)", "note": "It takes the site C 2b, beside 4 Si (hexagonal). Another site or form lies close, and the other methods might prefer it.", "HSE06": 0.428, "r²SCAN": 0.441, "TASK": 0.424, "LAK": 0.457}, {"member": "2.78% of the C sites (1.3×10²¹ cm⁻³)", "note": "It takes the site C 2b, beside 4 Si (hexagonal). Another site or form lies close, and the other methods might prefer it.", "HSE06": 0.431, "r²SCAN": 0.449, "TASK": 0.434, "LAK": 0.462}], "agreement": {"margin": 0.03, "all methods": {"on_each_member's_sign": {"agree": 4, "disagree": 0}, "on_each_pair's_order": {"agree": 1, "disagree": 0, "too_close_to_tell": 5}}, "TASK against r²SCAN": {"on_each_member's_sign": {"agree": 4, "disagree": 0}, "on_each_pair's_order": {"agree": 1, "disagree": 0, "too_close_to_tell": 5}, "mean_difference": -0.0165, "mean_absolute_difference_as_percent_of_the_mean_size": 3.8, "mean_absolute_difference_in_changes_between_members_as_percent_of_their_mean_size": null}, "HSE06 against r²SCAN": {"on_each_member's_sign": {"agree": 3, "disagree": 0}, "on_each_pair's_order": {"agree": 0, "disagree": 0, "too_close_to_tell": 3}, "mean_difference": -0.014, "mean_absolute_difference_as_percent_of_the_mean_size": 3.2, "mean_absolute_difference_in_changes_between_members_as_percent_of_their_mean_size": null}, "LAK against r²SCAN": {"on_each_member's_sign": {"agree": 3, "disagree": 0}, "on_each_pair's_order": {"agree": 0, "disagree": 0, "too_close_to_tell": 3}, "mean_difference": 0.014, "mean_absolute_difference_as_percent_of_the_mean_size": 3.2, "mean_absolute_difference_in_changes_between_members_as_percent_of_their_mean_size": null}}}, {"quantity": "the electrons' optical mass over that of the undoped host's rigid bands with as many, less one, in %", "methods_and_checks": ["Plane-wave PAW calculations in VASP 6.6.1 (our patched build) of ordered supercells with the undoped lattice, on r²SCAN's structures (with rVV10 in a layered host), with no spin–orbit coupling. Our own script unfolds their bands onto the host's. Between two shapes of cell, for 120 donors and acceptors in r²SCAN, the dopant's effect on the Fermi level differed by a median of 0.006 eV (2% of its depth), and for one in ten by over 0.04 eV (9%). Its effect on the mass differed by under 4% of the mass for nine in ten."], "members": [{"member": "0.781% of the C sites (3.8×10²⁰ cm⁻³)", "note": "It takes the site C 2a, beside 4 Si (quasi-cubic). Another site or form lies close, and the other methods might prefer it. In r²SCAN it mixes so much with the band that its mass is rough.", "r²SCAN": 0.0, "TASK": 1.0}, {"member": "1.56% of the C sites (7.6×10²⁰ cm⁻³)", "note": "It takes the site C 2b, beside 4 Si (hexagonal). Another site or form lies close, and the other methods might prefer it.", "HSE06": -1.0, "r²SCAN": 0.0, "TASK": -1.0, "LAK": 0.0}, {"member": "2.08% of the C sites (1.0×10²¹ cm⁻³)", "note": "It takes the site C 2b, beside 4 Si (hexagonal). Another site or form lies close, and the other methods might prefer it.", "HSE06": 2.0, "r²SCAN": 3.0, "TASK": 2.0, "LAK": 3.0}, {"member": "2.78% of the C sites (1.3×10²¹ cm⁻³)", "note": "It takes the site C 2b, beside 4 Si (hexagonal). Another site or form lies close, and the other methods might prefer it.", "HSE06": 0.0, "r²SCAN": 1.0, "TASK": 2.0, "LAK": 2.0}], "agreement": {"margin": 8.0, "all methods": {"on_each_member's_sign": {"agree": 0, "disagree": 0, "too_close_to_tell": 4}, "on_each_pair's_order": {"agree": 0, "disagree": 0, "too_close_to_tell": 6}}, "TASK against r²SCAN": {"on_each_member's_sign": {"agree": 0, "disagree": 0, "too_close_to_tell": 4}, "on_each_pair's_order": {"agree": 0, "disagree": 0, "too_close_to_tell": 6}, "mean_difference": 0.0, "mean_absolute_difference_as_percent_of_the_mean_size": null, "mean_absolute_difference_in_changes_between_members_as_percent_of_their_mean_size": null}, "HSE06 against r²SCAN": {"on_each_member's_sign": {"agree": 0, "disagree": 0, "too_close_to_tell": 3}, "on_each_pair's_order": {"agree": 0, "disagree": 0, "too_close_to_tell": 3}, "mean_difference": -1.0, "mean_absolute_difference_as_percent_of_the_mean_size": null, "mean_absolute_difference_in_changes_between_members_as_percent_of_their_mean_size": null}, "LAK against r²SCAN": {"on_each_member's_sign": {"agree": 0, "disagree": 0, "too_close_to_tell": 3}, "on_each_pair's_order": {"agree": 0, "disagree": 0, "too_close_to_tell": 3}, "mean_difference": 0.333, "mean_absolute_difference_as_percent_of_the_mean_size": null, "mean_absolute_difference_in_changes_between_members_as_percent_of_their_mean_size": null}}}, {"quantity": "the lattice's mean linear strain over the dopants' density, in Å³", "methods_and_checks": ["r²SCAN in VASP 6.6.1 (our patched build): the stress of an ordered supercell, relaxed at the undoped lattice, over the host's stiffness. Against measured lattices, for 17 dopants in Si, Ge, diamond, GaAs, GaSb and two oxides, the median error in the strain over the dopants' density was 0.25 Å³, or 9%, with every sign right, which passed our check. In those oxides, Nb's in SrTiO₃ was 1% too large, and Sn's in In₂O₃ 37% too small. It has no layered host."], "members": [{"member": "0.781% of the C sites (3.8×10²⁰ cm⁻³)", "note": "It takes the site C 2a, beside 4 Si (quasi-cubic). Another site or form lies close, and the other methods might prefer it. In r²SCAN it mixes so much with the band that its mass is rough.", "r²SCAN": 4.08}, {"member": "1.56% of the C sites (7.6×10²⁰ cm⁻³)", "note": "It takes the site C 2b, beside 4 Si (hexagonal). Another site or form lies close, and the other methods might prefer it.", "r²SCAN": 4.14}, {"member": "2.08% of the C sites (1.0×10²¹ cm⁻³)", "note": "It takes the site C 2b, beside 4 Si (hexagonal). Another site or form lies close, and the other methods might prefer it.", "r²SCAN": 4.13}, {"member": "2.78% of the C sites (1.3×10²¹ cm⁻³)", "note": "It takes the site C 2b, beside 4 Si (hexagonal). Another site or form lies close, and the other methods might prefer it.", "r²SCAN": 4.17}, {"member": "6.25% of the C sites (3.0×10²¹ cm⁻³)", "note": "It takes the site C 2b, beside 4 Si (hexagonal). Another site or form lies close, and the other methods might prefer it. In HSE06, r²SCAN, TASK and LAK its carriers are neither clearly free nor clearly bound. In HSE06, r²SCAN, TASK and LAK a band edge isn't well defined.", "r²SCAN": 4.14}]}]}